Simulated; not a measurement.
{"film": "amorphous sp²-bonded BN", "guest": "Re", "charge": "0", "method": "Plane-wave PAW DFT in our DFT code, at Γ, in fixed periodic cells with one added atom of the guest. Many starts were proposed by a learned potential, and r²SCAN found every structure here, with a cutoff of 330 eV, coarse grids and a held total spin. Energies are single points at those structures, with a free spin and the program's search for lower electronic states, in r²SCAN, r²SCAN+rVV10 and PBEsol at 570 eV, and in HSE06 and DD-PBE0 at 510 eV. (The cutoffs are smooth, and the program's warnings quote their upper ends, 10% higher.) Another method may prefer another site, spin or path than r²SCAN's. DD-PBE0 is PBE0 with 1/ε∞ of exact exchange, here 0.27. A full shell with a wide gap was tested for a magnetic state only in r²SCAN. There is no spin–orbit coupling, and no thermal or zero-point term. A cell's highest filled and lowest empty Kohn–Sham levels are given where they lie at the guest, shifted for its images, which can put them outside the gap.", "cells": "The film is modelled by 5 periodic cells, with no surface, which were chosen from 12 for a low energy and a wide gap. Each was built from chosen groups, with no dangling bond, by Wooten, Winer and Weaire's bond switching on our own rough springs, at a chosen 2.1 g/cm³, so its chemistry is assumed, and a deposited film has more defects. The learned potential PET-MAD-S 1.6 then relaxed each, with or without a brief anneal, and kept whichever of 20 or more local disturbances lowered it, and r²SCAN+rVV10 relaxed it to zero stress. This record uses 3 of them.", "check_against_measurements": "This film and charge haven't been checked. In the method's main check, which it missed, singly charged ions' barriers in SiO₂ and As₂Se₃ were about a quarter too low. Six looser comparisons were from 56% too low to 31% too high, and four disputed or doubtful measurements were missed by factors of 2 to 9.", "known_errors": "Cells' barriers scatter by a median 21% of their mean. A missed chain leaves a barrier too high, and a missed site too low. Searched twice as hard from another seed, 11 barriers under 2.8 eV moved by a mean of 7% (37% at worst). Higher ones are usually too high: 11 moved by a mean of 12% (39% at worst), mostly downwards. The RPA, at r²SCAN's structures, differed from 113 full shells' barriers by a mean of 4%, and VASP's r²SCAN from 14 barriers by 1%. In cells four times as large, 9 barriers at charge +1 moved by a mean of 1.4%, and 3 other saddles weren't found again. Real films have rarer and deeper traps, and other defects, than a few small cells do.", "film_alone": {"atoms_in_a_cell": {"B": 66, "N": 66}, "density_g_per_cm3": 2.14, "r²SCAN_permittivity_at_Γ_as_a_median_of_three_cells": {"static": 5.74, "optical": 3.69}, "gap_at_Γ_eV": {"r²SCAN": 2.53, "r²SCAN+rVV10": 2.5, "PBEsol": 1.99, "HSE06": 3.39, "DD-PBE0": 4.33}, "flaws_summed_over_these_cells": {"B with 4 bonds": 2}}, "definitions": "A cell's barrier is the highest top on the lowest chain of hops found that takes the guest from its lowest site to a site at least 10 Å away, and counts from the lowest site. The search, in r²SCAN, pulled the guest from the low sites in many directions, ran elastic bands between some of them, converged the saddles that mattered, and relaxed to both sides of each. The other methods were run only at the first site and r²SCAN's one or two highest tops, so they can miss their own highest. It's that atom's own barrier, with no field and no other defect. The charge is the whole cell's, and the barrier has no correction for its images. The film's strain energy is that of its atoms as they stand, with the guest taken away, over the untouched film. Its lasting change compares the last site with the first, each emptied and relaxed. Two of the film's atoms count as bonded up to 0.33 Å over their covalent radii's sum, unless both are Si, Ge, B or P and they share two or more N, O or C neighbours. A bond is listed as broken or made only if their distance also changes by over 0.5 Å, and a metal's contacts with metals, Si or Ge aren't listed.", "this_charge's_mean_energy_over_the_stablest_at_mid-gap_eV": {"r²SCAN": 0.0, "HSE06": 0.0}, "methods_spread_percent_of_r²SCAN's": 14, "methods_agree_on_the_cells'_order": true, "rates": {"about": "log₁₀ of the rate a second of such a move, from each method's mean barrier, with an assumed prefactor of 10¹³ a second, no field, and the film and the charge unchanged. An error of 0.2 eV is 1.5 powers of ten at 400 °C.", "100 °C": {"r²SCAN": -34.7, "r²SCAN+rVV10": -34.1, "PBEsol": -35.6, "HSE06": -39.8, "DD-PBE0": -40.6, "r²SCAN's_slowest_and_fastest_cells": [-67.6, -18.1]}, "400 °C": {"r²SCAN": -13.4, "r²SCAN+rVV10": -13.1, "PBEsol": -14.0, "HSE06": -16.3, "DD-PBE0": -16.7, "r²SCAN's_slowest_and_fastest_cells": [-31.7, -4.2]}}, "by_cell": {"cell 1": {"search": "15 paths that a learned potential proposed, 1344 pulls (397 of them drawing together atoms of the film that had lost a bond) and 27 bands met 609 sites and 97 converged saddles, in 90,217 force calls, of which the last 15,717 gained little or nothing. It had gone on from a lower site that was found after it first ended.", "r²SCAN": {"lowest_site": {"film's_bonds_changed": {"broken": {"B–N": 9}, "made": {"B–N": 11}}, "neighbours_Å": "N 2.12, N 2.16, N 2.17, B 2.17, B 2.22, N 2.26, B 2.37, N 2.50", "guest's_Bader_charge_e": 1.1, "cell's_moment_μB": 1.0, "guest's_Hirshfeld_moment_μB": 0.75, "highest_filled_level": {"over_the_film's_valence_edge_eV": 0.19, "share_on_the_guest": 0.33}, "lowest_empty_level": {"over_the_film's_valence_edge_eV": 1.46, "share_on_the_guest": 0.52}, "film's_strain_energy_eV": 4.45}, "highest_top": {"distance_from_the_lowest_site_Å": 2.3, "film's_bonds_changed_since_then": {"broken": {"B–N": 3}, "made": {"B–N": 3, "B–B": 1}}, "neighbours_Å": "N 1.90, B 2.04, N 2.11, N 2.14, N 2.39, B 2.39", "guest's_Bader_charge_e": 1.22, "cell's_moment_μB": 1.0, "guest's_Hirshfeld_moment_μB": 0.85, "highest_filled_level": {"over_the_film's_valence_edge_eV": 0.88, "share_on_the_guest": 0.53}, "lowest_empty_level": {"over_the_film's_valence_edge_eV": 2.07, "share_on_the_guest": 0.67}, "film's_strain_energy_eV": 4.49}, "hops": [{"top_eV": 5.21, "top_is": "the highest point of a pull or a band, as no saddle converged", "neighbours_at_the_top_Å": "N 2.04, B 2.06, N 2.12, B 2.36, N 2.38, N 2.67", "next_site_eV": 0.21, "neighbours_there_Å": "N 1.98, N 2.06, B 2.12, N 2.17, B 2.24, B 2.37, N 2.57, N 2.74", "guest_moves_Å": 1.3, "film's_largest_move_Å": 1.8, "lesser_sites_passed": 3}, {"top_eV": 5.97, "neighbours_at_the_top_Å": "N 1.90, B 2.04, N 2.11, N 2.14, N 2.39, B 2.39", "next_site_eV": 3.08, "neighbours_there_Å": "N 2.08, B 2.12, N 2.14, B 2.20, N 2.22, N 2.25, N 2.26", "guest_moves_Å": 4.2, "film's_largest_move_Å": 1.0, "lesser_sites_passed": 5}, {"top_eV": 4.71, "next_site_eV": 3.15, "guest_moves_Å": 1.2, "film's_largest_move_Å": 1.2, "lesser_sites_passed": 2}, {"top_eV": 4.22, "top_is": "the highest point of a pull or a band, as no saddle converged", "neighbours_at_the_top_Å": "N 2.04, B 2.10, N 2.20, N 2.21, N 2.27, N 2.34, N 2.56", "next_site_eV": 2.77, "guest_moves_Å": 1.9, "film's_largest_move_Å": 0.4}, {"top_eV": 5.78, "top_is": "the highest point of a pull or a band, as no saddle converged", "neighbours_at_the_top_Å": "N 1.97, B 2.12, N 2.15, N 2.17, N 2.34", "next_site_eV": 3.09, "neighbours_there_Å": "N 1.95, N 2.19, N 2.20, N 2.25, B 2.26, N 2.31", "guest_moves_Å": 4.0, "film's_largest_move_Å": 1.3, "lesser_sites_passed": 5}, {"top_eV": 5.91, "neighbours_at_the_top_Å": "N 2.00, N 2.06, N 2.15, B 2.19, B 2.23", "next_site_eV": 5.24, "neighbours_there_Å": "N 2.07, N 2.08, N 2.15, B 2.21, B 2.27, N 2.29", "guest_moves_Å": 2.5, "film's_largest_move_Å": 0.9, "lesser_sites_passed": 5}], "film's_bonds_changed_at_the_end": {"broken": {"B–N": 6}, "made": {"B–N": 5, "B–B": 1}}, "lasting_change_in_the_film_eV": 0.2}}, "cell 3": {"search": "6 paths that a learned potential proposed, 422 pulls (99 of them drawing together atoms of the film that had lost a bond) and 20 bands met 198 sites and 56 converged saddles, in 24,848 force calls, of which the last 4,496 gained little or nothing.", "r²SCAN": {"lowest_site": {"film's_bonds_changed": {"broken": {"B–N": 6}, "made": {"B–N": 10}}, "guest's_Bader_charge_e": 0.65, "cell's_moment_μB": 1.0, "guest's_Hirshfeld_moment_μB": 0.89, "highest_filled_level": {"over_the_film's_valence_edge_eV": 0.12, "share_on_the_guest": 0.55}, "lowest_empty_level": {"over_the_film's_valence_edge_eV": 1.93, "share_on_the_guest": 0.67}, "film's_strain_energy_eV": -2.43}, "highest_top": {"distance_from_the_lowest_site_Å": 10.1, "film's_bonds_changed_since_then": {"broken": {"B–N": 2}}, "neighbours_Å": "N 2.13, N 2.17, B 2.25, B 2.26, N 2.77", "guest's_Bader_charge_e": 0.92, "cell's_moment_μB": 1.0, "guest's_Hirshfeld_moment_μB": 2.16, "film's_strain_energy_eV": 0.96, "atoms_within_3.6_Å_of_the_guest_xyz": "N -0.61 -1.45 -1.43; N 0.19 0.38 2.13; B -0.82 -0.69 1.98; B -0.50 2.20 -0.15; N 0.48 0.25 -2.71; N 0.90 2.57 -0.46; B -0.03 -2.69 -0.75; B -1.84 -2.19 -1.09; N -1.51 2.38 -1.21; N 1.35 -2.75 -0.27; N -1.06 2.60 1.27; B -0.28 -1.00 -2.92; B 0.02 2.03 2.36; B -2.65 1.53 -0.96; B 2.44 -1.96 -0.98; B 1.33 -0.09 3.03; B 1.80 2.78 0.66; N -3.16 1.40 0.42"}, "hops": [{"top_eV": 2.01, "top_is": "the highest point of a pull or a band, as no saddle converged", "next_site_eV": 0.43, "guest_moves_Å": 4.1, "film's_largest_move_Å": 0.7, "lesser_sites_passed": 5}, {"top_eV": 1.43, "neighbours_at_the_top_Å": "B 2.04, B 2.08, N 2.22, N 2.23, N 2.29, N 2.39, B 2.56", "next_site_eV": 0.07, "neighbours_there_Å": "N 2.04, B 2.06, B 2.10, N 2.19, B 2.23", "guest_moves_Å": 1.7, "film's_largest_move_Å": 0.5}, {"top_eV": 1.88, "neighbours_at_the_top_Å": "B 2.00, N 2.18, B 2.29, B 2.37, B 2.38, B 2.81", "next_site_eV": 0.65, "neighbours_there_Å": "N 2.08, N 2.23, B 2.24, N 2.27, B 2.29, N 2.31", "guest_moves_Å": 2.3, "film's_largest_move_Å": 0.6, "lesser_sites_passed": 1}, {"top_eV": 2.02, "top_is": "the highest point of a pull or a band, as no saddle converged", "next_site_eV": 0.67, "neighbours_there_Å": "N 1.99, B 2.16, N 2.17, N 2.21, B 2.30, B 2.81", "guest_moves_Å": 1.5, "film's_largest_move_Å": 0.9, "lesser_sites_passed": 1}, {"top_eV": 1.43, "top_is": "the highest point of a pull or a band, as no saddle converged", "next_site_eV": 0.85, "neighbours_there_Å": "N 1.96, B 2.16, B 2.20, N 2.29, B 2.33, B 2.50, B 2.57", "guest_moves_Å": 1.1, "film's_largest_move_Å": 0.7}, {"neighbours_at_the_top_Å": "N 2.13, N 2.17, B 2.25, B 2.26, N 2.77", "next_site_eV": 1.89, "neighbours_there_Å": "B 2.08, N 2.10, N 2.18, B 2.38", "guest_moves_Å": 4.0, "film's_largest_move_Å": 0.5, "lesser_sites_passed": 3}], "film's_bonds_changed_at_the_end": {"broken": {"B–N": 2}}, "lasting_change_in_the_film_eV": 0.05}}}, "doubts": ["Some of these results are doubtful; see the notes after them."], "notes_on_the_results": {"doubts": ["In the single step over the highest top in cell 1, one of the film's atoms moves 0.5 Å, and the guest only 0.1 Å. That may be what frees the guest, or a lower chain may avoid it.", "At the lowest site in cell 2, the state in PBEsol has a moment of about 1 μB, but the structure was found with 3.", "At the highest top in cell 3, the program questions the state or energy in HSE06 and DD-PBE0 (changed_orbitals)."]}, "run_times": ["further relaxations at one charge, in r²SCAN at the searches' cutoff, in our DFT code, 3 runs (133 atoms): 144 to 271 s each on one H100.", "a stretch of the search for hops, in r²SCAN at the searches' cutoff, in our DFT code, 11 runs (133 atoms): 496 to 4,228 s each on one H100.", "searches for saddles and their ends with a learned potential, and not DFT, 8 runs (133 atoms): 583 to 811 s each on one shared H100.", "saddles from proposed paths, in r²SCAN at the searches' cutoff, in our DFT code, 4 runs (133 atoms): 351 to 848 s each on one H100.", "bands that could complete a lower chain, in r²SCAN at the searches' cutoff, in our DFT code, 3 runs (133 atoms): 125 to 213 s each on one H100.", "relaxations of the film with the guest taken out, in r²SCAN at the searches' cutoff, in our DFT code, 4 runs (132 atoms): 235 to 577 s each on 4 vCPUs (AMD EPYC 9755).", "single points in r²SCAN, with the search for lower states, in our DFT code, 13 runs (132 to 133 atoms): 72 to 751 s each on 8 vCPUs (AMD EPYC 9755).", "single points in r²SCAN, then r²SCAN+rVV10, then PBEsol, with the search for lower states, in our DFT code, 7 runs (133 atoms): 161 to 352 s each on 8 vCPUs (AMD EPYC 9755).", "single points in HSE06, then DD-PBE0, with the search for lower states, in our DFT code, 7 runs (133 atoms): 23 to 105 s each on one H100."]}